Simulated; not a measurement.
{"formula": "TlErSnCl6", "space_group": "P312", "property": "relaxed structure and formation energy", "method": {"name": "r²SCAN+rVV10", "program": "Our DFT code, and our DFT code for spin–orbit coupling"}, "notes": ["A learned potential took the relaxation's first steps, and DFT finished it. No distortion of lower symmetry was looked for, except any that an order of spins or orbitals brings, so the crystal may be unstable against one.", "The values with spin–orbit coupling rest on a further run, with no atom moved. All the others leave it out. In our tests on six compounds, our DFT code and VASP differed by 0.01 eV per atom on average in the coupling's effect on the formation energy.", "The hull is built from a list of measured and predicted phases of these elements, in the same method. Most of those were relaxed by a learned potential and then loosely by DFT, which in a few left the potential's cell as it was.", "Our list of phases has no other structure of this formula, so none was compared.", "Er is calculated as trivalent, with its 4f electrons held in the core, so their moment and levels are left out. Its PAW file is pslibrary's, regenerated with an added f projector that was set by agreement with VASP.", "The gap in r²SCAN+rVV10 is usually too narrow, but the 4f levels that are left out, above all Pr's and Tb's, can really lie inside a wide gap, and make the real one narrower still.", "With spin–orbit coupling a gap in r²SCAN+rVV10 is usually too narrow, so it needn't be nearer the real one than the gap without."], "structure": {"cell": {"a": 7.168, "c": 6.413}, "sites": [["Tl", "1a", 0, 0, 0], ["Er", "1d", "1/3", "2/3", 0.5], ["Sn", "1f", "2/3", "1/3", 0.5], ["Cl", "6l", 0.0229, 0.3825, 0.2657]], "relaxed_in": "r²SCAN+rVV10", "before_relaxation": {"source": "a calculated one from the Alexandria database", "space_group": "P312", "cell": {"a": 7.232, "c": 6.86}, "sites": [["Tl", "1a", 0, 0, 0], ["Er", "1d", "1/3", "2/3", 0.5], ["Sn", "1f", "2/3", "1/3", 0.5], ["Cl", "6l", 0.0238, 0.3794, 0.2803]]}}, "values": {"formation_energy_eV_per_atom": -1.85, "energy_above_hull_meV_per_atom": 46, "band_gap_eV": 3.98, "gap_is_direct": true, "least_direct_gap_eV": 3.98, "density_g_per_cm3": 4.09, "volume_Å3_per_atom": 31.71, "magnetic_order_without_4f_moments": "none", "formation_energy_with_spin_orbit_eV_per_atom": -1.825, "band_gap_with_spin_orbit_eV": 3.73, "least_direct_gap_with_spin_orbit_eV": 3.82, "dimensions_of_bonding": 3, "is_polar": false, "nearest_neighbours_Å": {"Er–Cl": 2.61, "Sn–Cl": 2.83, "Tl–Cl": 3.16}, "neighbours": {"Tl": "6 Cl at 3.16 Å [TlCl₆ octahedron, angles 83 to 94°]", "Er": "6 Cl at 2.61 Å [ErCl₆ octahedron, angles 85 to 95°]", "Sn": "6 Cl at 2.83 Å [SnCl₆ octahedron, angles 77 to 95°]", "Cl": "1 Er at 2.61 Å, 1 Sn at 2.83 Å and 1 Tl at 3.16 Å"}, "lowest_mixture_of_other_formulas": [{"formula": "Tl2ErCl5", "space_group": "Pnma", "share_of_atoms": 0.444, "formation_energy_eV_per_atom": -2.006, "structure_is_from": "Alexandria"}, {"formula": "SnCl2", "space_group": "Pnma", "share_of_atoms": 0.333, "formation_energy_eV_per_atom": -1.218, "structure_is_from": "the Materials Project"}, {"formula": "ErCl3", "space_group": "Cmcm", "share_of_atoms": 0.222, "formation_energy_eV_per_atom": -2.692, "structure_is_by_analogy": true}], "energy_above_that_mixture_meV_per_atom": 46}, "notes_on_the_results": {"notes": ["Through its 6 Cl, Tl shares corners with 6 Er and 6 Sn. Through its 6 Cl, Er shares edges with 3 Sn, and corners with 6 Tl. Through its 6 Cl, Sn shares edges with 3 Er, and corners with 6 Tl.", "The formation energy is relative to hcp Tl, hcp Er (with weak ferromagnetic 5d moments in r²SCAN+rVV10; another order or stacking of that metal may lie slightly lower), grey Sn and Cl₂ molecules.", "The ErCl₃ in the mixture lies 12 meV per atom below a measured form, which is in space group C2/m (COD 6000034).", "Formation energies here have false steps from one lanthanide to the next. The energy above the hull mostly cancels these steps. These calculations overstate the lanthanides' contraction. In our r²SCAN tests against measured cells, insulators' volumes were typically 2% too large with Pr or Nd and 1 to 2% too small with Dy to Tm, against 0.5% too large with Y, La or Lu.", "No moments survive from a start with parallel spins.", "The band gap is direct, at Γ.", "The earlier builds can't add it with PAW files that hold 4f electrons in the core. The two runs' gaps are 3.73 eV with the coupling and 3.98 eV without it, and the gap that is given adds that change to the ground state's own."], "on_the_method": {"known_error": "On compounds with a large volume per atom in our tests, it missed measured formation enthalpies by 0.06 eV per atom and volumes by 1.7% on average. Its competing phases and elements may have used any of our builds. Put on one zero, their energies agreed within 0.13 meV per atom in nine of ten, but about one magnetic run in fifty ended in another state."}}, "run_times": {"relaxation_and_ground_state": ["The learned potential PET-OMat, first guess at the structure, which DFT may not use (9 atoms): 9 s on 4 vCPUs (AMD EPYC).", "Our DFT code, r²SCAN+rVV10 single point (9 atoms, 4×4×4 k-mesh, spin-polarised): 21 s on 4 vCPUs (Intel Xeon).", "Our DFT code, r²SCAN+rVV10 relaxation (9 atoms, 4×4×4 k-mesh, 7 steps): 24 s on 4 vCPUs (Intel Xeon).", "Our DFT code, r²SCAN+rVV10 relaxation (9 atoms, 150 k-points, 2 steps): 12 s on 16 vCPUs (Intel Xeon).", "Our DFT code, r²SCAN+rVV10 single point with band energies, 2 runs (9 atoms, 4×4×4 k-mesh): 16 s (bands at 9 k-points) and 25 s (bands at 48 k-points) on 4 vCPUs (Intel Xeon).", "Our DFT code, r²SCAN+rVV10 single point with band energies (9 atoms, 3×3×3 k-mesh, bands at 8 k-points): 14 s on 4 vCPUs (Intel Xeon).", "Our DFT code, r²SCAN+rVV10+SOC single point with band energies (9 atoms, 3×3×3 k-mesh, bands at 8 k-points, with a search for the band edges over many further k-points): 93 s on 4 vCPUs (Intel Xeon).", "Together these used 17 vCPU-minutes."]}}